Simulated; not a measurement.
{"series": "ZrO2 with 2 X on cation sites and 1 anion vacancy, in a cell of 32 formula units, as a (111) film at +2% strain", "what_changes": "the element X", "about": "These values are gathered from the members' own records, and the series may have further members that aren't given here. A pair of members is compared in the methods that have both. The methods disagree on it if two put it in opposite orders, each by more than any stated margin, and it's otherwise too close to tell if one is within that margin. Signs are counted likewise. A percentage is null where the mean size is within the margin. Agreement between methods doesn't show that they're right.", "quantities": [{"quantity": "the monoclinic (P2₁/c) phase's energy over that of the polar phase in the film's named orientation, in meV per formula unit"}, {"quantity": "the tetragonal (P4₂/nmc) phase's energy over that of the polar phase in the film's named orientation, in meV per formula unit"}, {"quantity": "the best-oriented polar phase's energy over that of the polar phase in the film's named orientation, in meV per formula unit"}, {"quantity": "the polar phase's gap, in eV", "methods_and_checks": ["DFT, from structures that the learned potential PET-MAD proposed. Each semilocal functional has its own relaxations, and any other method is a single point on those of r²SCAN+rVV10. A film is a bulk cell, strained from its own composition's stress-free polar phase. The gap counts a defect's level. The nearest checks against measurements follow. The HSE06 gap, against a film of Hf0.5Zr0.5O2: 6% too high on 1 value (mark 10%). This met our marks."], "agreement": {"margin": 0.03, "all methods": {"on_each_pair's_order": {"agree": 27, "disagree": 0, "too_close_to_tell": 18}}, "r²SCAN against r²SCAN+rVV10": {"on_each_pair's_order": {"agree": 32, "disagree": 0, "too_close_to_tell": 13}, "mean_difference": 0.055, "mean_absolute_difference_as_percent_of_the_mean_size": 1.4}, "PBEsol against r²SCAN+rVV10": {"on_each_pair's_order": {"agree": 27, "disagree": 0, "too_close_to_tell": 18}, "mean_difference": -0.415, "mean_absolute_difference_as_percent_of_the_mean_size": 10.7}, "LDA against r²SCAN+rVV10": {"on_each_pair's_order": {"agree": 30, "disagree": 0, "too_close_to_tell": 15}, "mean_difference": -0.427, "mean_absolute_difference_as_percent_of_the_mean_size": 11.0}, "HSE06 against r²SCAN+rVV10": {"on_each_pair's_order": {"agree": 30, "disagree": 0, "too_close_to_tell": 15}, "mean_difference": 1.11, "mean_absolute_difference_as_percent_of_the_mean_size": 28.5}}}, {"quantity": "the barrier to uniform reversal by the tetragonal structure, in meV per formula unit"}, {"quantity": "the barrier to uniform reversal across the cation planes, in meV per formula unit"}, {"quantity": "the barrier on the lowest free path found, in meV per formula unit"}, {"quantity": "the polarisation that reverses by the tetragonal structure, in μC/cm²", "methods_and_checks": ["DFT, from structures that the learned potential PET-MAD proposed. Each semilocal functional has its own relaxations, and any other method is a single point on those of r²SCAN+rVV10. A film is a bulk cell, strained from its own composition's stress-free polar phase. The nearest checks against measurements follow, for r²SCAN+rVV10. The polarisation by the tetragonal route, against spontaneous ones inferred from Y-doped HfO2 films: 12% off on 3 values (mark 20%). This met our marks. That polarisation, against √3 times the remanent one of (111) HfO2 films with Ce, Y or Zr: 2.1 times as large on 5 values (mark 20%); the changes are 46% off; 2 of 2 go the right way. This missed our marks. A remanent value counts only the part of a film that is polar and switches."], "agreement": {"all methods": {"on_each_pair's_order": {"agree": 24, "disagree": 1, "too_close_to_tell": 3}}, "PBEsol against r²SCAN+rVV10": {"on_each_pair's_order": {"agree": 25, "disagree": 0, "too_close_to_tell": 3}, "mean_difference": 1.08, "mean_absolute_difference_as_percent_of_the_mean_size": 2.6}, "LDA against r²SCAN+rVV10": {"on_each_pair's_order": {"agree": 27, "disagree": 1}, "mean_difference": 2.96, "mean_absolute_difference_as_percent_of_the_mean_size": 7.1}, "r²SCAN against r²SCAN+rVV10": {"on_each_pair's_order": {"agree": 20, "disagree": 0, "too_close_to_tell": 1}, "mean_difference": -2.36, "mean_absolute_difference_as_percent_of_the_mean_size": 5.6}}}, {"quantity": "the polarisation that reverses across the cation planes, in μC/cm²", "methods_and_checks": ["DFT, from structures that the learned potential PET-MAD proposed. Each semilocal functional has its own relaxations, and any other method is a single point on those of r²SCAN+rVV10. A film is a bulk cell, strained from its own composition's stress-free polar phase. The nearest checks against measurements follow, for r²SCAN+rVV10. The polarisation by the tetragonal route, against spontaneous ones inferred from Y-doped HfO2 films: 12% off on 3 values (mark 20%). This met our marks. That polarisation, against √3 times the remanent one of (111) HfO2 films with Ce, Y or Zr: 2.1 times as large on 5 values (mark 20%); the changes are 46% off; 2 of 2 go the right way. This missed our marks. A remanent value counts only the part of a film that is polar and switches."]}]}